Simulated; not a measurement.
{"formula": "Zr5FeAu2", "space_group": "Pbam", "property": "magnetic ground state among collinear orders", "method": {"name": "r²SCAN", "program": "dft", "known_error": "On metals of V to Ni other than oxides and halides in our tests, it told rightly whether a magnet has a net moment or is an antiferromagnet in 82 of 96, made strong magnets' net moments 14% too large on average, and gave moments to 13 of 22 that have no magnetic order. Its competing phases and elements may have used any of our builds. Put on one zero, their energies agreed within 0.13 meV per atom in nine of ten, but about one magnetic run in fifty ended in another state."}, "notes": ["The moments are spins alone, and a site's is that within a sphere whose radius is about 0.4 of its atom's shortest bond.", "A label such as Zr1 counts that element's sites, in the structure's order.", "The values with spin–orbit coupling rest on a further run, with no atom moved and the spins started along c. All the others leave it out.", "r²SCAN puts the magnetic metals Cr, Fe and Co too low in energy beside many of their compounds, so one that has been made can seem unstable, most of all where that element is among its competing phases.", "Plain r²SCAN's moments in the antiferromagnetic metals that we tested were about right where the measured ones are large, but 1 to 2 μB too high where those are about 2 μB or less. Plain r²SCAN also gives moments, small or large, to many metals that have no magnetic order."], "caution": "Some of these results are doubtful; see the notes after them.", "structure": {"cell": {"a": 7.299, "b": 10.41, "c": 4.3}, "sites": [["Zr", "2a", 0, 0, 0], ["Zr", "4g", 0.1416, 0.2993, 0], ["Zr", "4h", 0.1795, 0.5792, 0.5], ["Fe", "2c", 0, 0.5, 0], ["Au", "4h", 0.0679, 0.8362, 0.5]], "relaxed_in": "r²SCAN", "starting_structure": "a calculated one from the Alexandria database"}, "values": {"magnetic_order": "antiferromagnetic", "kind_of_order_is_decided_in_this_method": false, "net_moment_μB_per_formula_unit": 0.0, "site_moments_μB": {"Zr1": [0.1, -0.1], "Zr2": [0.05, -0.05], "Zr3": [0.08, -0.08], "Fe": [0.38, -0.38]}, "with_spin_orbit": {"sizes_of_spin_moments_μB": {"Fe": 0.38}}, "without_it_on_the_same_k_points": {"sizes_of_spin_moments_μB": {"Fe": 0.41}}, "list_of_orders": [{"order": "the ground state's order (spins opposed in all of the Fe–Fe pairs at 6.35 Å)", "energy_meV_per_magnetic_atom": -1.2}, {"order": "no moments", "energy_meV_per_magnetic_atom": 0}]}, "ground_state": {"method": "r²SCAN", "program": "dft", "energy_above_hull_meV_per_atom": 77}, "notes_on_the_results": {"notes": ["By their coarse meshes of k-points, the list's energies can be several meV off.", "The magnetic order is undecided, since the lowest states are too close to rank with confidence. The values are for one of them. Spins are parallel out to 4.30 Å, and opposed in all of the Fe–Fe pairs at 6.36 Å and in none at 7.30 Å. The spins form alternating (010) layers, 5.2 Å apart. DFT often gives a metal weak moments that the real one lacks, so this one's may not be real.", "This is the lowest state found from 22 collinear starts. The list's distances and energies, per Fe, are from rougher runs with fewer k-points, on the structure relaxed from parallel spins. With the two compared states relaxed and with the full k-points, this state lies 1.9 meV per Fe below the state without moments."]}}